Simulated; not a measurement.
{"formula": "V5Si3", "space_group": "I4/mcm", "property": "relaxed structure and ground state", "method": {"name": "MS2", "program": "VASP 6.6.1", "in_general": "The crystal is relaxed with density functional theory in VASP, a plane-wave PAW code, using MS2, a meta-GGA functional, with spin. DFT starts from a learned potential's guess (PET-MAD or PET-OMat) where that lies near the starting structure, and from the starting structure too where the guess goes far. A few collinear magnetic orders are tried wherever a moment survives, and the relaxation keeps the starting symmetry unless such an order lowers it. All this is at 0 K, for perfectly ordered crystals, without zero-point energy, spin–orbit coupling, a Hubbard U or long-range dispersion forces. VASP gives the energies, forces and stresses, and our own optimiser moves the atoms and the cell, with the stress corrected for the finite cutoff. In our tests, runs on one structure settled in states up to 0.17 eV per atom apart, and volumes were up to 8% too small."}, "values": {"volume_Å3_per_atom": 12.79, "density_g_per_cm3": 5.5, "formation_energy_eV_per_atom": -0.53, "band_gap_eV": 0.0, "magnetic_order": "none"}, "structure": {"cell": {"a": 9.344, "c": 4.688}, "sites": [["V", "4b", 0, 0.5, 0.25], ["V", "16k", 0.0743, 0.2244, 0], ["Si", "4a", 0, 0, 0.25], ["Si", "8h", 0.1661, 0.6661, 0]], "relaxed_in": "MS2", "starting_structure": "a measured one from the Crystallography Open Database", "before_relaxation": {"space_group": "I4/mcm", "cell": {"a": 9.429, "c": 4.756}, "sites": [["V", "4b", 0, 0.5, 0.25], ["V", "16k", 0.074, 0.223, 0], ["Si", "4a", 0, 0, 0.25], ["Si", "8h", 0.17, 0.67, 0]]}}, "measured": ["Measured at an unlisted temperature: a = 9.429 Å and c = 4.756 Å (Acta Chemica Scandinavica 9, 1107, 1955; COD 1539602). The relaxed volume is 3.2% smaller. In the measured cell, the relaxed fractional coordinates put every atom within 0.06 Å of its measured place."], "notes_on_the_results": {"notes": ["Relaxed V₅Si₃: space group I4/mcm, 16 atoms in the primitive cell, 12.79 Å³ per atom, 5.50 g/cm³", "Neighbours: V1 has 10 V (2 at 2.34 and 8 at 2.91 Å) and 4 Si at 2.49 Å. V2 has 6 Si at 2.47 to 2.70 Å and 9 V at 2.66 to 3.12 Å. Si1 has 2 Si at 2.34 Å and 8 V at 2.50 Å. Si2 has 10 V (2 at 2.47, 4 at 2.49 and 4 at 2.70 Å).", "Formation energy: −0.530 eV per atom, from bcc V (space group Im-3m) and Si (space group Fd-3m).", "Magnetism: no moments.", "This is the lowest state found from eight collinear starts. On the structure relaxed from parallel spins, rougher runs with fewer k-points give the states these energies in meV per magnetic atom, by the share of V2–V2 pairs that are opposed: no moments, 0; all at 2.66 Å (0.2 μB on V), +0.5. The atoms that count as magnetic here are 4/5 of the V.", "Band gap (MS2): none, so it is a metal. The density of states at the Fermi level, averaged over about 0.1 eV, is 0.61 per eV per atom."]}, "run_times": {"this_calculation": ["VASP, MS2 single point, 6 runs (16 atoms, light settings): from 7.8 min (24 k-points, spin-polarised) to 22 min (160 k-points, spin-polarised) on 4 vCPUs (AMD EPYC), summing to 1.7 h.", "VASP, MS2 single point, 12 runs: from 5.3 min (16 atoms, 320 k-points) to 49 min (16 atoms, 320 k-points, spin-polarised) on 16 vCPUs, summing to 3.9 h.", "The learned potential PET-OMat, finite-difference Hessian to precondition DFT's relaxation (16 atoms): 9 s on 4 vCPUs (Intel Xeon).", "VASP, MS2 relaxation (16 atoms, 160 k-points, 3 steps): 12 min on 16 vCPUs (AMD EPYC).", "VASP, MS2 single point with band energies (16 atoms, 320 k-points, bands at 82 k-points): 14 min on 16 vCPUs (AMD EPYC).", "Together these used 76 vCPU-hours."]}}